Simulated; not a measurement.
{"formula": "BaMgVF7", "space_group": "P2_1/c", "property": "band gap", "method": {"name": "HSE06, without phonons or spin–orbit coupling", "program": "dft", "known_error": "In our tests on 44 magnetic insulators of 3d metals, HSE06 missed the measured gap, mostly an edge of absorption, by 0.7 eV on average, and was usually too wide."}, "notes": ["Excitations within a partly filled d shell can absorb light far below this gap.", "Coordinates of k are in the reciprocal axes of the conventional cell.", "The remaining notes are on the crystal's structure and ground state.", "r²SCAN+U can choose the wrong magnetic order, or give one to a crystal that really has none."], "caution": "The crystal's structure or ground state is in some doubt; see the notes after the results.", "values": {"band_gap_eV": 3.66, "gap_type": "direct", "valence_top_at": "zone-boundary point k = (0.5, 0, 0)", "conduction_bottom_at": "zone-boundary point k = (0.5, 0, 0)", "least_direct_gap_eV": 3.66, "sizes_of_the_largest_moments_within_atomic_spheres_μB": {"V": 1.51}}, "structure": {"cell": {"a": 5.581, "b": 9.825, "c": 9.559, "beta": 93.16}, "sites": [["Ba", "4e", 0.2331, 0.1801, 0.0006], ["Mg", "4e", 0.1926, 0.6044, 0.8108], ["V", "4e", 0.3058, 0.613, 0.1876], ["F", "4e", 0.0214, 0.7175, 0.2524], ["F", "4e", 0.1121, 0.5405, 0.6269], ["F", "4e", 0.1303, 0.047, 0.6303], ["F", "4e", 0.241, 0.6907, 0.0015], ["F", "4e", 0.3804, 0.0512, 0.3746], ["F", "4e", 0.3864, 0.5454, 0.3678], ["F", "4e", 0.4704, 0.719, 0.7453]], "relaxed_in": "r²SCAN+U (U = 1 eV on V)", "starting_structure": "a calculated one from the Materials Project"}, "ground_state": {"method": "r²SCAN+U", "program": "dft", "energy_above_hull_meV_per_atom": 8, "band_gap_eV": 1.83, "magnetic_order": "ferromagnetic", "kind_of_order_is_decided_in_this_method": false}, "notes_on_the_results": {"notes": ["Both edges belong to the majority spin.", "The conduction bands are as low at Γ, to within 0.01 eV.", "The remaining notes are on the crystal's structure and ground state.", "The magnetic order is undecided, since the lowest states are too close to rank with confidence."]}, "run_times": {"this_property": ["HSE06 single point with band energies (40 atoms, 16 k-points, bands at 4 k-points, spin-polarised): 1.8 min on 32 vCPUs (AMD EPYC)."]}}